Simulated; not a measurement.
{"formula": "Y4Fe4In", "space_group": "C2/m", "property": "electric field gradients and quadrupole couplings", "method": {"name": "r²SCAN", "program": "dft", "known_error": "In our tests on 74 crystals, none a known magnet or with a U, 83 quadrupole couplings lay typically 10% from the measured ones, but small ones can be far off, and in four salts with nearly degenerate d orbitals Fe's Mössbauer splittings were mostly 1.6 to 3 times too large."}, "notes": ["The gradients are for atoms at rest. Vzz is the tensor's principal value of largest size. A coupling is the size of eQVzz/h, for the isotope's tabulated quadrupole moment Q (Stone, IAEA, INDC(NDS)-0833, 2021). A site's number counts its element's sites in the structure's order.", "Spin–orbit coupling is left out, which can move the gradients at and beside In. In our tests it moved some heavy elements' by next to nothing, and Bi's in Bi₂Se₃ by over half.", "The gradients are those of the magnetic state, whose order, uneven filling of the orbitals or slight distortion can give a site a gradient or an asymmetry that the structure's symmetry forbids. Where it makes a site's atoms differ, the largest is given. An NQR line leaves out the hyperfine field of that order, which would split it.", "The remaining notes are on the crystal's structure and ground state.", "r²SCAN puts the magnetic metals Cr, Fe and Co too low in energy beside many of their compounds, so one that has been made can seem unstable, most of all where that element is among its competing phases.", "r²SCAN can give a metal moments that are too large, or that the real one lacks, and can choose the wrong order."], "caution": "Some of these results are doubtful; see the notes after them.", "values": {"sites": {"Y1": {"Vzz_1e21_V_per_m2": 2.27, "asymmetry": 0.82}, "Y2": {"Vzz_1e21_V_per_m2": 3.64, "asymmetry": 0.3}, "Fe1": {"Vzz_1e21_V_per_m2": -1.72, "asymmetry": 0.97}, "Fe2": {"Vzz_1e21_V_per_m2": 4.77, "asymmetry": 0.25}, "In": {"Vzz_1e21_V_per_m2": 12.9, "asymmetry": 0.11, "Vzz_axis": "at 85° to its shortest bond (to Fe)", "isotope": "115In", "quadrupole_coupling_size_MHz": 241, "highest_NQR_line_MHz": 40.1}}}, "structure": {"cell": {"a": 10.598, "b": 4.407, "c": 8.88, "beta": 109.99}, "sites": [["Y", "4i", 0.1068, 0, 0.3904], ["Y", "4i", 0.2405, 0, 0.8359], ["Fe", "4i", 0.402, 0, 0.3865], ["Fe", "4i", 0.4641, 0, 0.1604], ["In", "2a", 0, 0, 0]], "relaxed_in": "r²SCAN", "starting_structure": "a guess, made by putting other elements into a known structure and scaling its cell"}, "ground_state": {"method": "r²SCAN", "program": "dft", "energy_above_hull_meV_per_atom": 205, "magnetic_order": "antiferromagnetic"}, "notes_on_the_results": {"notes": ["By Löwdin's projections, In's p orbital along the axis of Vzz holds 0.93 electrons, and the two across it 0.98 each on average. These counts move charge from anions to cations, so they compare only between sites with like neighbours, and to about 0.03 electron. In our tests an imbalance of under 0.2 electron followed the gradient poorly.", "At Y1, Y2, Fe1 and Fe2, a coarser mesh of k-points may change the gradient by up to a quarter, or by 0.04 × 10²¹ V/m² where it is small.", "Where the asymmetry is near 1, Vzz's sign and axis say little.", "The remaining notes are on the crystal's structure and ground state.", "In its magnetic order, a distortion shifts atoms by up to 0.03 Å, which is averaged out in the structure that is given."]}, "run_times": {"this_property": ["r²SCAN single point with electric field gradients, 2 runs (18 atoms, spin-polarised): 3.5 min (270 k-points) and 6.4 min (528 k-points) on 16 vCPUs (AMD EPYC).", "r²SCAN single point (18 atoms, 288 k-points, spin-polarised): 4.3 min on 16 vCPUs (AMD EPYC).", "Together these used 3.8 vCPU-hours."]}}